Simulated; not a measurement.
{"formula": "AgZn2AlO4", "space_group": "I-42m", "property": "dielectric response", "method": {"name": "r²SCAN perturbation theory, at 0 K", "program": "dft", "known_error": "In our tests against measurements, in r²SCAN, electronic permittivities under 5, in transition metals' compounds, were typically 10% off (4 crystals), and static ones under 20 were 4% off (85, mostly measured at room temperature)."}, "notes": ["In our tests on crystals that have gaps under 1.5 eV and no Pb or Bi, the electronic permittivity was up to 40% off.", "The indices and the reflectance, at normal incidence, hold well below the gap and above the vibrations, and the polarisability is by Clausius and Mossotti's relation. A single permittivity is a mean over directions, and the single index and the reflectance follow from the mean electronic permittivity. The principal indices are listed lowest first, and the birefringence is their spread.", "Tensors have x along a and y in the plane of a and b, and a Born tensor is that of the atom at its site's listed position, with a row for each direction of the field.", "The listed frequencies are harmonic, at Γ and transverse, with each degenerate set given once. Stability away from Γ wasn't calculated.", "The static permittivity is for a cell that keeps its shape, so it leaves out any part from a piezoelectric strain.", "The remaining notes are on the crystal's structure and ground state.", "r²SCAN puts Cu's and Ag's filled d levels too high, so such a compound's gap is typically 0.8 to 1.5 eV too narrow, and can close."], "caution": "Some of these results are doubtful; see the notes after them.", "structure": {"cell": {"a": 4.816, "c": 8.355}, "sites": [["Ag", "2a", 0, 0, 0], ["Zn", "4d", 0, 0.5, 0.25], ["Al", "2b", 0, 0, 0.5], ["O", "8i", 0.2025, 0.2025, 0.3679]], "relaxed_in": "r²SCAN", "starting_structure": "a calculated one from the Alexandria database"}, "values": {"static_permittivity": 8.91, "electronic_permittivity": 4.17, "ionic_permittivity": 4.75, "refractive_index": 2.04, "principal_refractive_indices": [2.016, 2.054, 2.054], "birefringence": 0.039, "reflectance_below_the_gap": 0.117, "electronic_polarisability_Å3_per_formula_unit": 11.9, "static_permittivity_tensor": [[8.47, 0, 0], [0, 8.47, 0], [0, 0, 9.79]], "electronic_permittivity_tensor": [[4.22, 0, 0], [0, 4.22, 0], [0, 0, 4.06]], "born_charges_e": [{"site": "Ag", "mean": 1.19, "tensor": [[1.2, 0, 0], [0, 1.2, 0], [0, 0, 1.15]]}, {"site": "Zn", "mean": 2.2, "tensor": [[2.28, -0.09, 0], [0.09, 2.28, 0], [0, 0, 2.04]]}, {"site": "Al", "mean": 2.56, "tensor": [[2.52, 0, 0], [0, 2.52, 0], [0, 0, 2.63]]}, {"site": "O", "mean": -2.03, "tensor": [[-2.07, -0.01, 0.12], [-0.01, -2.07, 0.12], [0.11, 0.11, -1.96]]}], "infrared_active_frequencies_cm-1": [73, 80, 195, 264, 273, 354, 423, 466, 708, 733], "permittivity_that_each_adds": [0.06, 0.24, 0.07, 1.27, 1.31, 0.01, 0.21, 1.04, 0.35, 0.19], "other_optical_frequencies_cm-1": [132, 423, 448, 487, 688], "highest_polar_longitudinal_frequency_cm-1": 795}, "ground_state": {"method": "r²SCAN", "program": "dft", "energy_above_hull_meV_per_atom": 91, "magnetic_order": "none"}, "notes_on_the_results": {"notes": ["The least direct gap is only 1.21 eV in r²SCAN, whose gaps are usually too narrow, so the electronic permittivity and the figures that grow with it may be too large. In our tests r²SCAN's ε∞ was 7% above measurement in GaAs, but 29% in Cu₂O, whose band edge has d states.", "Of the 4.75 that the ions add to the mean permittivity, 1.31 comes from the vibration at 273 cm⁻¹ (kinetic energy 47% O, 24% Al and 19% Zn), 1.27 from that at 264 cm⁻¹ (49% O, 40% Zn and 11% Al) and 1.04 from that at 466 cm⁻¹ (78% O and 15% Al). The lowest vibration that adds 0.1 or more is at 80 cm⁻¹ (66% Ag and 18% Zn), and adds 0.24. The polar vibrations' mean frequency, weighted by what each adds and taken over inverse squares, is 239 cm⁻¹. That leaves out those under 80 cm⁻¹, which together add only 0.06.", "The lowest optical vibration's kinetic energy is 55% Ag, 33% Zn and 12% O, and the highest one's 59% O and 41% Al."]}, "run_times": {"this_property": ["r²SCAN DFPT Γ-point phonons, permittivity and Born charges with their ground state (8 atoms, 245 k-points, further k-points of its own for the field's response): 37 s on 16 vCPUs (AMD EPYC)."]}}